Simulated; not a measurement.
{"formula": "Al4SnSe7", "space_group": "Pc", "property": "point defect", "of": {"defect": "Al on Sn's site"}, "method": {"name": "r²SCAN+rVV10 supercell at one k-point, searched from several starting structures in PBEsol, corrected for its size, and set against HSE06's band edges", "program": "VASP 6.6.1, with our DFT code for the band edges and the permittivity, and pydefect 0.10.1 for the correction"}, "notes": ["Charges from +1 to −1 were calculated, in a supercell of 48 atoms whose images lie 10.1 Å apart. There, at one mean-value k-point, away from Γ, VASP relaxed ten defect structures with PBEsol, and then, with r²SCAN+rVV10, the best at each charge that the defect held. A relaxation stops, often at its first step in the second functional, once it is predicted to gain under 4 meV more in the first or 8 meV in the second, and that gain is counted. One that runs out of steps may have up to 50 meV left. The size correction (after Kumagai and Oba) uses a static permittivity of 7.3 to 19.4 by axis.", "The remaining notes are on the crystal's structure and ground state.", "The gap in r²SCAN+rVV10 is typically 20 to 30% too narrow, by our tests."], "caution": "Some of these results are doubtful; see the notes after them.", "structure": {"cell": {"a": 7.597, "b": 6.685, "c": 13.022, "beta": 106.45}, "sites": [["Al", "2a", 0, 0.0598, 0], ["Al", "2a", 0.2489, 0.4235, 0.5067], ["Al", "2a", 0.3708, 0.2467, 0.2404], ["Al", "2a", 0.5041, 0.0722, 0.0025], ["Sn", "2a", 0.8457, 0.3657, 0.1917], ["Se", "2a", 0.0914, 0.0582, 0.1922], ["Se", "2a", 0.2144, 0.2437, 0.9266], ["Se", "2a", 0.3669, 0.4165, 0.693], ["Se", "2a", 0.4807, 0.2654, 0.4364], ["Se", "2a", 0.6058, 0.053, 0.1946], ["Se", "2a", 0.7304, 0.2618, 0.9534], ["Se", "2a", 0.958, 0.2732, 0.4354]], "relaxed_in": "r²SCAN+rVV10", "starting_structure": "a guess, made by putting other elements into another crystal's structure, and relaxing or resizing it with learned potentials"}, "values": {"host_band_gap_eV": 3.21, "stable_charges": [1, 0, -1], "transition_levels": [{"charges": "+1/0", "above_valence_band_eV": 1.76, "below_conduction_band_eV": 1.45}, {"charges": "0/-1", "above_valence_band_eV": 2.14, "below_conduction_band_eV": 1.07}], "formation_energy_with_fermi_level_at_valence_band_top_eV": {"+1": -0.13, "0": 1.62, "-1": 3.77}, "formation_energy_with_fermi_level_in_mid_gap_eV": 1.47, "growth_for_these_energies": {"favours_the_defect": "most", "chemical_potentials_from_elements_at_0_K_eV": {"Al": -0.93, "Sn": 0.0}, "in_equilibrium_with": ["elemental Sn", "solid Al₂Se₃ (structure by analogy)"]}, "opposite_growth": {"chemical_potentials_from_elements_at_0_K_eV": {"Al": -1.95, "Sn": -0.58}, "in_equilibrium_with": ["solid SnSe from the Materials Project", "solid SnSe₂ from the Materials Project"], "adds_to_formation_energy_eV": 0.44}, "unpaired_electrons": {"+1": 0, "0": 1, "-1": 0}, "capture_of_a_carrier": {"charge_before": -1, "captures": "hole", "zero_phonon_line_eV": 2.14, "relaxation_energy_eV": 1.03, "mean_phonon_energy_meV": 23, "huang_rhys_factor": 44.6, "classical_barrier_to_nonradiative_capture_eV": 0.3, "emission_peak_if_radiative_eV": 1.11, "emission_width_at_300_K_eV": 0.56}}, "ground_state": {"method": "r²SCAN+rVV10", "program": "our DFT code", "energy_above_hull_meV_per_atom": 0, "magnetic_order": "none"}, "notes_on_the_results": {"notes": ["Aligned by the mean electrostatic potential, HSE06's valence-band top lies 0.26 eV below r²SCAN+rVV10's, and its conduction-band bottom 0.16 eV above r²SCAN+rVV10's, whose gap is 2.79 eV with the supercell's settings. These values leave out spin–orbit coupling, which narrows the ground state's gap by 0.07 eV. Unless it is said below, a deep level stays put while those edges move, so its depth changes by that edge's shift.", "At a charge of −1, it has 4 Se at 2.76 to 3.24 Å, where Sn had 4 Se at 2.78 to 3.11 Å. At a charge of 0, with one unpaired electron and 53% of the atoms' spin on one Al, it has 4 Se at 2.48 to 2.84 Å, where Sn had 4 Se at 2.78 to 3.11 Å, and lies 0.6 Å off the site. At a charge of +1, it has 4 Se at 2.40 to 2.52 Å, where Sn had 4 Se at 2.78 to 3.11 Å, and lies 1.3 Å off the site, and one Se atom has moved 0.8 Å towards the defect's site.", "At a charge of −1 the defect can capture a hole from the valence-band top, which frees 2.14 eV. The atoms then move, by 8.3 amu^½ Å in mass-weighted distance, and give 1.03 eV to phonons, so the emission peaks at 1.11 eV. Of that relaxation, 0.17 eV is the correction for the cell's size, mostly for the ions' polarisation beyond it. The motion and its forces are only those within the cell. By the forces that set off that motion, the phonons' mean energy is 23 meV, and so the Huang–Rhys factor is 45. That makes the band 0.36 eV wide at half its height in the cold, and 0.56 eV at 300 K. The two states' parabolas cross 0.30 eV up, which is the classical barrier to capture without light. Any error in HSE06's gap passes into these energies. Stiff modes rule the phonons' mean energy, so the Huang–Rhys factor is a lower bound. The hole is taken from its band's edge, though by this method it first traps itself in this crystal, by perhaps 0.23 eV, which would lower the zero-phonon line by as much. In our tests in GaN, this method's emission peaks were 0.15 to 0.9 eV too low.", "With the Fermi level less than 0.13 eV above the valence-band top its energy is below zero, so it would form until it had pushed the Fermi level back.", "Only the nearest neighbours are listed, so longer bonds may be left out. HSE06 often makes so wide a gap too narrow, by a few tenths of an eV or, in the widest, by over 2 eV, so levels may lie further from one edge or both than is given, and one just inside the true gap may be missed. The edges' error also passes into the formation energies of charged states, and of those with a shallow or localised carrier."], "on_the_method": {"known_error": "This sort of defect wasn't checked systematically, but donors' levels deeper than 0.1 eV were 0.4 eV from measured ones on average, and anion vacancies' 0.6 eV; formation energies were 0.5 eV off for Schottky and Frenkel pairs, nearly all in halides, and a like calculation of neutral oxygen vacancies was 0.8 eV off."}}, "run_times": {"this_property": ["Our DFT code, r²SCAN single point (24 atoms, 18 k-points): 26 s on 4 vCPUs (AMD EPYC).", "Our DFT code, r²SCAN single point (24 atoms, 72 k-points): 26 s on 16 vCPUs (AMD EPYC).", "Our DFT code, r²SCAN single point with band energies, 5 runs (24 atoms): from 15 s (18 k-points, bands at 8 k-points) to 51 s (18 k-points, bands at 69 k-points) on 16 vCPUs (AMD EPYC), summing to 2.4 min.", "Our DFT code, HSE06 single point with band energies (24 atoms, 18 k-points, bands at 5 k-points): 4.8 min on 32 vCPUs (AMD EPYC).", "Our DFT code, r²SCAN DFPT Γ-point phonons, permittivity and Born charges with their ground state (24 atoms, 18 k-points, further k-points of its own for the field's response): 2.7 min on 16 vCPUs (AMD EPYC).", "Our DFT code, r²SCAN DFPT Γ-point phonons with their ground state (24 atoms, 60 k-points): 3.5 min on 16 vCPUs (AMD EPYC).", "pydefect, finite-size charge corrections, 10 runs: 2 s each on 4 vCPUs (Intel Xeon), summing to 20 s.", "Its runs, timed or not, include those on the perfect crystal, and any on an element, but not those behind its hull of competing phases."]}}